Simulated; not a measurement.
{"formula": "EuIr2", "space_group": "Fd-3m", "property": "magnetic ordering temperature, exchange couplings and magnons", "method": {"name": "r²SCAN+U (U = 5.4 eV on Eu) linear response, with a classical Monte Carlo", "program": "The DFT code and UppASD 6.0.2"}, "notes": ["The spins are turned slightly, with all the electrons free to relax, and the energy is mapped on E = −Σ J e·e over pairs of unit vectors, so a positive J favours parallel spins.", "The Curie–Weiss temperature is much rougher than an ordering temperature, and can have the wrong sign where couplings compete.", "A coupling's neighbours are the number of such pairs that an atom of its first site has, on average.", "The values leave out spin–orbit coupling.", "The remaining notes are on the crystal's structure and ground state.", "r²SCAN puts Eu's filled 4f levels too high, which narrows the gap of a compound of divalent Eu or closes it, and its volume can be 5% too small. It also binds trivalent Eu too weakly, by about 0.6 eV for each Eu atom beyond its usual error, in our test against measurement.", "r²SCAN can give a metal moments that are too large, or that the real one lacks, and can choose the wrong order."], "caution": "Some of these results are doubtful; see the notes after them.", "structure": {"origin_choice": 2, "cell": {"a": 7.616}, "sites": [["Eu", "8a", 0.125, 0.125, 0.125], ["Ir", "16d", 0.5, 0.5, 0.5]], "relaxed_in": "r²SCAN", "starting_structure": "a calculated one from the Materials Project"}, "values": {"curie_temperature_K": 291, "mean_field_temperature_K": 315, "curie_weiss_temperature_K": 315, "model_keeps_the_order": true, "magnon_bandwidth_meV": 33, "mean_spins_with_what_they_induce_μB": {"Eu": 6.32}, "chief_couplings": [{"pair": "Eu–Eu", "distance_Å": 3.3, "neighbours": 4, "J_meV": 5.55}, {"pair": "Eu–Eu", "distance_Å": 5.38, "neighbours": 12, "J_meV": 1.63}, {"pair": "Eu–Eu", "distance_Å": 6.31, "neighbours": 12, "J_meV": 1.85}, {"pair": "Eu–Eu", "distance_Å": 7.62, "neighbours": 6, "J_meV": 0.32}, {"pair": "Eu–Eu", "distance_Å": 8.3, "neighbours": 12, "J_meV": 0.2}, {"pair": "Eu–Eu", "distance_Å": 9.33, "neighbours": 24, "J_meV": 0.14}]}, "ground_state": {"method": "r²SCAN", "program": "dft", "energy_above_hull_meV_per_atom": 0, "magnetic_order": "ferromagnetic"}, "notes_on_the_results": {"notes": ["Europium's couplings are weak, so they can be sensitive to the PAW data, to the U, and to the orbitals on which that acts, which here are orthogonalised pseudo-atomic ones.", "In this calculation it is a metal. The moment on Ir (0.34 μB) counts as induced, and not as a spin. Induced moments are by Hirshfeld's partitioning.", "All of one atom's couplings add up to: Eu +81.4 meV. The model fades them out between 12 and 24 Å, and each sum is of the faded ones, though the chief couplings are given whole.", "In the model this order is stable against every small turn, so no spiral, canting or other order lies lower.", "The magnons are from linear spin-wave theory without anisotropy, and the stiffness D of ħω = Dq² is 200 meV Å². That is an exchange stiffness A of 9.2 pJ/m. But the long waves depend too much on distant couplings for that to be given as a value. The higher magnons would be broadened by the electrons' spin flips.", "The response is on a k-mesh of 729 points, with a smearing of 0.1 eV.", "A metal's distant couplings converge slowly. In our test on 142 metals of up to 16 atoms, by the force theorem, a k-mesh 1.5 times as fine, with the couplings faded out by 36 Å, changed the mean-field temperature by a median 1%. It changed those stiffnesses and magnon speeds that we would give as values by a median 3%, and one in ten by over 14%, and it reversed the order's stability against small turns in 9 of the metals."]}, "run_times": {"this_property": ["r²SCAN+U single point (6 atoms, 5×5×5 k-mesh, spin-polarised, light settings): 7 s on 4 vCPUs (AMD EPYC).", "r²SCAN+U single point with exchange couplings (6 atoms, 9×9×9 k-mesh, spin-polarised): 12 min on 4 vCPUs (Intel Xeon).", "UppASD, classical Heisenberg Monte Carlo temperature scan with the model's ground state and spin waves (2 spins and 1,062 couplings per cell, supercells of some thousands of spins): 6.4 min on 2 vCPUs (AMD EPYC).", "Together these used 63 vCPU-minutes."]}}